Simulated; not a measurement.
{"material": "amorphous In₆₈Sn₂₃Si₉ oxide", "family": "amorphous oxide semiconductors", "design": {"base": "In", "second": "Sn", "second_percent": 23, "third": "Si", "third_percent": 9, "fourth": null, "fourth_percent": 0}, "nominal_atomic_percent": {"In": 25.56, "O": 62.41, "Si": 3.38, "Sn": 8.65}, "method": "One cell of this glass, which learned potentials quenched from the melt and DFT then relaxed. One cell's values scatter about the glass's. Springs kept the hot anions from pairing. So fast a quench leaves more disorder than a real glass has, and the composition may really crystallise or unmix. VASP then calculated the cells in r²SCAN+rVV10 at one k-point, without spin. A cell counts as relaxed if no force is over 0.15 eV/Å. A learned potential proposes how the ions follow a strain or a field, and directions in which it slides are pinned. That can leave one cell's modulus a fifth too high. The moduli are Voigt's averages, an upper bound. Neighbours are counted within 1.32 times the cation's usual distance to its three nearest anions, and their means are over the cations. The mean bond length averages each kind of bond's median. The formation energy is from the elements' crystals and molecules, whose runs had their own cutoff and k-meshes, with no correction. The electrons' responses are plain r²SCAN's. ε∞ is from our DFT code, by perturbation theory on a 3×3×3 mesh, with the cells as VASP had relaxed them. The ions' part of κ is VASP's, with Born charges from a finite field at one k-point. The spectrum is VASP's, of independent electrons on a 3×3×3 mesh, with the empty bands raised by HSE06's shift. Tauc's line is fitted where α is 30,000 to 200,000 per cm, and no gap is given where it ends well below the cells' lowest transitions. The index is at 633 nm, from our DFT code's ε∞, with that spectrum's dispersion.", "check_against_measurements": {"summary": "Against measurements on dense films and bulk glasses of oxides and oxynitrides, this method's mean error, and its root-mean-square error in a change, were: density 1% low and 5% (45 cases); Young's modulus 18% low and 21% (29 cases); index 1% high and 3% (34 cases); dielectric constant κ 3% low and 37% (76 cases); Tauc gap 13% low and 23% (31 cases, and 1 with no value). Over amorphous materials of all sorts, they were 1% high and 2% for 50 bond lengths, and 1% high and 13% for 53 coordination numbers. No formation energy or thermal conductivity was compared. Those cases had ε∞ from VASP's finite field at one k-point, so the index and κ with our DFT code's ε∞ haven't been compared with measurements.", "properties": {"density": {"bar": "met", "least_change_taken_as_resolved": "12%"}, "Young's modulus": {"bar": "missed, with an error in a change of 21% (23% among films), against a bar of 11% and 64% for predicting no change", "least_change_taken_as_resolved": "26%"}, "refractive index": {"bar": "missed, with an error in a change of 4.1% among films, against a bar of 3.5% and 19% for predicting no change", "least_change_taken_as_resolved": "7%"}, "dielectric constant κ": {"bar": "missed, with an error in a change of 37% (45% among films), against a bar of 15% and 90% for predicting no change", "least_change_taken_as_resolved": "57%"}, "mean bond length": {"bar": "missed, with an error in a change of 2.7% among films, against a bar of 2% and 22% for predicting no change", "least_change_taken_as_resolved": "4%"}, "mean coordination number": {"bar": "missed, with an error in a change of 13% (15% among films), against a bar of 10% and 69% for predicting no change", "least_change_taken_as_resolved": "17%"}}}, "atoms_in_the_cell": {"In": 26, "O": 63, "Si": 3, "Sn": 9}, "density_g_per_cm3": 6.605, "youngs_modulus_gpa": 111.148, "mean_coordination": 5.737, "mean_bond_length_angstrom": 2.121, "formation_energy_ev_per_atom": -1.89, "static_dielectric_constant": 14.212, "refractive_index": 2.122, "bulk_modulus_gpa": 106.409, "shear_modulus_gpa": 41.914, "electronic_dielectric_constant": 4.271, "hse06_gap_between_levels_at_gamma_ev": 2.105, "failures": [], "structure_from_the_learned_potential": {"cubic_cell_side_angstrom": 10.928, "positions_angstrom": {"In": [[0.845, 10.111, 7.064], [8.791, 0.31, 7.437], [9.715, 7.822, 8.097], [8.638, 8.583, 0.122], [7.901, 5.475, 6.002], [6.152, 2.665, 7.248], [3.026, 8.034, 4.087], [10.764, 3.103, 3.78], [5.165, 5.103, 4.075], [4.004, 3.775, 9.487], [1.504, 2.536, 6.848], [0.956, 6.069, 6.397], [1.062, 8.446, 1.24], [6.338, 7.901, 3.062], [6.821, 5.797, 10.565], [6.638, 10.518, 5.342], [5.435, 3.15, 1.195], [6.116, 0.41, 9.549], [6.388, 10.92, 1.911], [1.751, 2.613, 0.963], [2.974, 0.907, 9.294], [8.269, 2.721, 10.378], [2.428, 7.956, 8.842], [4.678, 8.692, 0.101], [9.59, 8.471, 4.738], [3.035, 5.889, 1.217]], "O": [[2.59, 6.007, 7.904], [5.21, 9.276, 1.979], [2.984, 3.275, 5.489], [8.654, 4.81, 0.535], [0.142, 4.153, 7.091], [9.423, 9.636, 9.236], [7.434, 6.952, 1.428], [10.522, 4.865, 2.285], [9.499, 6.821, 6.242], [8.456, 4.333, 7.686], [3.852, 6.287, 5.262], [1.987, 9.83, 5.282], [0.615, 4.964, 4.581], [6.406, 3.829, 5.463], [1.917, 3.305, 2.955], [3.112, 1.101, 3.946], [6.955, 9.932, 7.462], [9.452, 1.16, 0.116], [1.497, 6.647, 2.373], [4.282, 8.239, 7.772], [9.794, 9.617, 6.49], [1.536, 4.626, 0.236], [10.63, 9.872, 0.719], [7.028, 6.161, 4.057], [8.014, 7.278, 9.316], [10.742, 0.899, 8.023], [2.301, 2.875, 8.724], [10.408, 5.878, 8.926], [3.709, 2.382, 0.297], [4.658, 9.4, 4.838], [6.43, 6.817, 6.947], [0.574, 1.58, 5.096], [10.112, 3.54, 9.646], [0.823, 7.944, 7.472], [10.433, 7.278, 0.339], [7.91, 1.374, 5.819], [6.688, 9.411, 10.232], [6.892, 3.909, 2.567], [0.946, 7.375, 4.626], [2.185, 9.461, 2.667], [0.547, 1.274, 2.283], [4.386, 6.748, 2.753], [6.521, 3.798, 10.255], [5.362, 7.093, 9.821], [1.407, 1.057, 10.653], [9.747, 6.884, 3.333], [6.554, 1.438, 0.51], [4.886, 1.896, 8.759], [2.52, 0.59, 7.167], [1.5, 9.862, 9.127], [10.381, 10.078, 3.561], [5.078, 4.501, 7.858], [8.171, 9.908, 1.721], [2.721, 7.728, 0.039], [6.329, 1.023, 3.642], [9.036, 1.936, 2.981], [4.423, 3.367, 3.223], [7.617, 1.606, 8.622], [7.568, 8.986, 4.353], [4.572, 4.963, 0.333], [8.865, 4.174, 4.369], [4.264, 10.362, 9.921], [5.29, 0.965, 6.202]], "Si": [[9.965, 4.419, 8.26], [0.339, 6.145, 3.474], [3.082, 2.791, 3.972]], "Sn": [[3.695, 0.024, 5.649], [9.677, 0.3, 1.982], [10.816, 0.06, 9.922], [6.374, 8.265, 8.429], [10.577, 5.288, 0.057], [1.251, 0.058, 3.742], [4.457, 6.255, 7.15], [7.516, 2.582, 4.168], [8.426, 5.372, 2.589]]}}, "structure_relaxed_by_dft": {"cubic_cell_side_angstrom": 10.896, "positions_angstrom": {"In": [[0.872, 10.058, 7.044], [8.79, 0.323, 7.407], [9.717, 7.79, 8.068], [8.604, 8.553, 0.124], [7.879, 5.463, 5.969], [6.139, 2.69, 7.263], [2.999, 8.027, 4.087], [10.732, 3.095, 3.775], [5.088, 5.109, 4.144], [3.92, 3.82, 9.446], [1.477, 2.489, 6.836], [1.055, 6.019, 6.366], [1.063, 8.431, 1.223], [6.317, 7.889, 3.07], [6.794, 5.788, 10.494], [6.65, 10.501, 5.314], [5.422, 3.163, 1.17], [6.092, 0.414, 9.503], [6.321, 10.894, 1.886], [1.731, 2.6, 0.962], [2.976, 0.916, 9.277], [8.243, 2.716, 10.352], [2.427, 7.927, 8.844], [4.671, 8.645, 0.087], [9.587, 8.43, 4.734], [3.026, 5.847, 1.255]], "O": [[2.619, 5.944, 7.999], [5.172, 9.23, 1.97], [2.973, 3.266, 5.488], [8.628, 4.808, 0.514], [0.158, 4.143, 7.057], [9.39, 9.607, 9.205], [7.385, 6.948, 1.402], [10.494, 4.83, 2.265], [9.456, 6.808, 6.22], [8.432, 4.315, 7.66], [3.718, 6.262, 5.327], [2.007, 9.79, 5.259], [0.625, 4.951, 4.563], [6.369, 3.816, 5.456], [1.921, 3.301, 2.95], [3.119, 1.094, 3.943], [6.95, 9.926, 7.429], [9.427, 1.162, 0.123], [1.474, 6.63, 2.352], [4.246, 8.272, 7.722], [9.792, 9.593, 6.479], [1.548, 4.613, 0.225], [10.575, 9.836, 0.724], [6.97, 6.129, 4.036], [7.992, 7.249, 9.265], [10.741, 0.911, 7.999], [2.254, 2.866, 8.702], [10.393, 5.859, 8.896], [3.687, 2.405, 0.301], [4.679, 9.358, 4.815], [6.402, 6.82, 6.886], [0.573, 1.557, 5.084], [10.096, 3.521, 9.617], [0.865, 7.882, 7.42], [10.409, 7.259, 0.32], [7.932, 1.371, 5.774], [6.666, 9.376, 10.191], [6.902, 3.863, 2.529], [0.914, 7.367, 4.598], [2.189, 9.448, 2.641], [0.536, 1.276, 2.281], [4.342, 6.724, 2.808], [6.499, 3.788, 10.201], [5.321, 7.063, 9.713], [1.42, 1.022, 10.644], [9.694, 6.85, 3.301], [6.527, 1.435, 0.486], [4.855, 1.915, 8.744], [2.539, 0.561, 7.161], [1.467, 9.799, 9.121], [10.359, 10.037, 3.553], [5.084, 4.512, 7.856], [8.112, 9.885, 1.716], [2.725, 7.684, 0.059], [6.301, 1.015, 3.628], [9.01, 1.929, 2.98], [4.425, 3.379, 3.219], [7.606, 1.609, 8.588], [7.569, 8.952, 4.351], [4.571, 4.986, 0.322], [8.838, 4.167, 4.361], [4.245, 10.332, 9.916], [5.299, 0.975, 6.198]], "Si": [[9.948, 4.4, 8.227], [0.323, 6.126, 3.452], [3.087, 2.782, 3.966]], "Sn": [[3.717, 0.013, 5.64], [9.628, 0.291, 1.988], [10.782, 0.062, 9.901], [6.373, 8.26, 8.373], [10.555, 5.27, 0.049], [1.257, 0.055, 3.724], [4.448, 6.268, 7.184], [7.483, 2.578, 4.151], [8.379, 5.349, 2.566]]}}, "run_times": ["r²SCAN response to a field in our DFT code, 4 runs (101 to 104 atoms): 27 to 31 s each on one H100."]}